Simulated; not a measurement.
{"formula": "PdV2Se6", "space_group": "C2/m", "property": "relaxed structure and formation energy", "method": {"name": "r²SCAN+rVV10", "program": "dft", "known_error": "On layered crystals in our tests, it missed measured formation enthalpies by 0.08 eV per atom and volumes by 1.9% on average. Its competing phases and elements may have used any of our builds. Put on one zero, their energies agreed within 0.13 meV per atom in nine of ten, but about one magnetic run in fifty ended in another state."}, "notes": ["A learned potential took the relaxation's first steps, and DFT finished it. No distortion of lower symmetry was looked for, except any that an order of spins or orbitals brings, so the crystal may be unstable against one.", "The hull is built from a list of measured and predicted phases of these elements, in the same method. Most of those were relaxed by a learned potential and then loosely by DFT, which in a few left the potential's cell as it was.", "In our tests the cohesive energies of 22 transition metals missed by 0.4 eV per atom on average, and a compound carries its elements' errors in proportion.", "The states at the Fermi level are averaged over about 0.1 eV.", "A label such as Se1 counts that element's sites, in the structure's order.", "The formation energy is relative to fcc Pd (ferromagnetic in r²SCAN+rVV10, unlike the real metal; the moments lower that metal by about 10 meV per Pd atom), bcc V and trigonal Se.", "Our list of phases has no other structure of this formula, so none was compared."], "structure": {"cell": {"a": 12.412, "b": 3.212, "c": 10.173, "beta": 115.81}, "sites": [["Pd", "2a", 0, 0, 0], ["V", "4i", 0.3235, 0, 0.7085], ["Se", "4i", 0.0094, 0, 0.2457], ["Se", "4i", 0.218, 0, 0.132], ["Se", "4i", 0.3345, 0, 0.4569]], "relaxed_in": "r²SCAN+rVV10", "before_relaxation": {"source": "a calculated one, made by putting other elements into a structure from the Materials Project or the Crystallography Open Database and relaxing it with the learned potential PET-OMat", "space_group": "C2/m", "cell": {"a": 13.121, "b": 3.258, "c": 10.488, "beta": 118.8}, "sites": [["Pd", "2a", 0, 0, 0], ["V", "4i", 0.3238, 0, 0.7087], ["Se", "4i", 0.015, 0, 0.2433], ["Se", "4i", 0.2138, 0, 0.1354], ["Se", "4i", 0.3317, 0, 0.4606]]}}, "values": {"formation_energy_eV_per_atom": -0.628, "energy_above_hull_meV_per_atom": 51, "cohesive_energy_eV_per_atom": 4.02, "band_gap_eV": 0.0, "states_at_fermi_level_per_eV_per_atom": 0.25, "unenhanced_sommerfeld_coefficient_mJ_per_K2_per_mol_of_atoms": 0.59, "density_g_per_cm3": 6.21, "volume_Å3_per_atom": 20.28, "magnetic_order": "none", "dimensions_of_bonding": 2, "is_polar": false, "nearest_neighbours_Å": {"Pd–Se": 2.44, "V–Se": 2.49}, "neighbours": {"Pd": "4 Se (2 at 2.44 and 2 at 2.45 Å) [PdSe₄ square, angles 84 to 96°]", "V": "7 Se at 2.49 to 2.62 Å and 2 V at 3.21 Å", "Se1": "1 Pd at 2.45 Å and 2 V at 2.50 Å", "Se2": "1 Pd at 2.44 Å, 2 V at 2.49 Å and 1 Se at 2.98 Å", "Se3": "3 V (2 at 2.53 and 1 at 2.62 Å) and 3 Se (1 at 2.98 and 2 at 3.06 Å)"}, "shortest_distances_of_other_pairs_Å": {"Pd–Pd": 3.21, "Pd–V": 3.24}, "lowest_mixture_of_other_formulas": [{"formula": "V5Se8", "space_group": "C2/m", "share_of_atoms": 0.498, "formation_energy_eV_per_atom": -0.987, "structure_is_from": "the Materials Project"}, {"formula": "PdSe2", "space_group": "P-3m1", "share_of_atoms": 0.333, "formation_energy_eV_per_atom": -0.323, "structure_is_by_analogy": true}, {"formula": "V2Se9", "space_group": "C2/c", "share_of_atoms": 0.169, "formation_energy_eV_per_atom": -0.471, "structure_is_from": "the Materials Project"}], "energy_above_that_mixture_meV_per_atom": 51}, "notes_on_the_results": {"notes": ["Through its 4 Se, Pd shares edges with 4 V. Through its 7 Se, V shares faces with 2 V, and edges with 2 Pd and 2 V.", "The strongest bonds, judged by their lengths, form layers, and the shortest contact between those is Se–Se at 3.50 Å.", "The PdSe₂ in the mixture lies 9 meV per atom below a measured form, which is in space group Pbca (COD 1539273).", "Weak moments appear on a coarse mesh of k-points, but not on the finest.", "It has no gap, as the valence and conduction bands overlap, by at least 0.34 eV."]}, "run_times": {"relaxation_and_ground_state": ["r²SCAN+rVV10 single point, 14 runs: from 20 s (9 atoms, 240 k-points, spin-polarised, light settings) to 2.9 min (18 atoms, 135 k-points, spin-polarised, light settings) on 4 vCPUs, summing to 15 min.", "r²SCAN+rVV10 relaxation, 2 runs (9 atoms, spin-polarised): 46 s (225 k-points, 8 steps) and 72 s (480 k-points, 2 steps) on 16 vCPUs (AMD EPYC).", "r²SCAN+rVV10 relaxation, 2 runs (9 atoms): 46 s (480 k-points, 2 steps) and 65 s (225 k-points, spin-polarised, 4 steps) on 4 vCPUs.", "r²SCAN+rVV10 relaxation (9 atoms, 480 k-points, spin-polarised, 2 steps): 4 s on one H100 GPU.", "r²SCAN+rVV10 single point with band energies, 4 runs (9 atoms, 288 k-points): from 29 s (bands at 92 k-points) to 2.0 min (bands at 607 k-points) on 4 vCPUs (Intel Xeon), summing to 5.1 min.", "Together these used 2.0 vCPU-hours and 4 s of an H100."]}}